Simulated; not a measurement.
{"subject": "Segregation of Sn to the coincidence interface of Cu(111) with bcc Ta(110)", "series": ["Guests at the coincidence interface of Cu(111) with bcc Ta(110), in which the guest changes", "Sn at the interfaces of Cu (fcc), in which the other material or the faces that meet changes"], "method": "Plane-wave PAW r²SCAN, at a cutoff of 450 eV, with no spin–orbit coupling, zero-point energy or entropy. The periodic cell has 138 sites and one guest for every 0.78 nm² of the interface, 8.8 Å from its images. Its size is fixed, and its second interface, whose atoms are held, is 14.7 Å away across the Cu. The learned potential PET-MAD proposed forms at the interface from 43 starts. r²SCAN relaxed 8 of those forms, mostly the likeliest to be lowest. The perfect crystal, in a cell of 108 sites, was searched likewise. The starts had the guest both on sites and in holes, and an atom that it replaces goes to the perfect crystal. A guest beside a vacancy wasn't tried, and a large one may lie lower there. Nor was it tried on the sites of the Ta or inside that, where it may lie lower. Relaxations ran to 0.015 eV/Å, looser than the program's default, on 5 k-points with a Gaussian smearing of 0.25 eV. Each energy is a single point on 31 k-points, at a smearing of 0.15 eV, with a search for lower electronic states, extrapolated to no smearing. In those the program solves a few k-points and interpolates to the rest, which isn't its default, and the search's trials take a coarser mesh. The other cells' meshes are about as dense. The other methods are such single points on r²SCAN's lowest structures, scaled to their own volume of Cu: PBEsol (360 eV, lengths × 0.9964) and RPBE (360 eV, lengths × 1.0269). Neighbours are an element's atoms up to 1.25 times as far as its nearest. A segregation energy is a form's energy less that of the guest's lowest form in the perfect crystal, so a negative one means that the interface binds it. Whether the guest would dissolve or precipitate isn't tested.", "known_errors": "In our tests on 6 cases at interfaces, twice the area moved the lowest segregation energy by 0.04 eV on average (8% of the mean size, and at most 0.11 eV), and the change in the work of separation by 0.07 eV on average (8% of the mean size, and at most 0.18 eV). Harder searches on other potentials found a form over 0.05 eV lower, in the bulk or at the interface, in none of 20 random cases, and on the faces in 4 of 20. None of those tests had a compound wire or SiO2. ", "lab_check": "Too few measurements could be compared to pass or fail our segregation energies at interfaces. Against the only one, a loosely measured enthalpy at Al's interface with Al₂O₃, r²SCAN bound the guest too weakly, by 57% of the measured size.", "clean_interface": {"method": "r²SCAN", "surface_cells_of_wire_and_partner": [14, 10], "angle_between_their_shortest_lattice_vectors_deg": 10.2, "wire_strain_percent": 0, "partner_principal_strains_percent": [3.1, -2.7], "wire_thickness_A": 14.7, "partner_thickness_A": 9.2, "wire_atoms_in_a_full_layer": 14, "wire_atoms_added_at_the_interface": 0, "wires_outer_layers": [{"atoms": 14, "spacing_from_the_partners_first_layer_A": 2.31}], "pairs_across_the_interface": {"Cu-Ta": {"shortest_A": 2.53, "within_3.62_A": {"pairs_per_nm2": 58.1, "mean_A": 2.99}}}, "work_of_separation_J_m2": 3.49, "work_of_parting_one_layer_within_the_wire_J_m2": 3.08, "found_by": "learned potentials' searches over translations and the number of the wire's atoms, with the lowest forms relaxed in r²SCAN. The orientation and termination were chosen, and the interface was kept sharp."}, "in_the_perfect_crystal": [{"form": "in place of Cu", "r²SCAN": {"site_without_the_guest": {"neighbours": "12 Cu at a mean 2.53 Å", "Voronoi_volume_A3": 11.4}, "guest_to_neighbours_A": {"Cu": [2.62, 2.62, 2.62, 2.62, 2.62, 2.62, 2.62, 2.62, 2.62, 2.62, 2.62, 2.62]}, "guest_Voronoi_volume_A3": 12.7, "largest_move_of_the_host_A": 0.09, "guest_Bader_charge_e": 0.35}}], "at_the_interface": [{"form": "in place of Cu, 1.0 Å from the plane", "such_places_per_nm2": 1.29, "r²SCAN": {"site_without_the_guest": {"neighbours": "9 Cu at a mean 2.60 Å and 4 Ta at a mean 2.97 Å", "Voronoi_volume_A3": 13.2}, "guest_to_neighbours_A": {"Cu": [2.58, 2.59, 2.59, 2.61, 2.65, 2.68, 2.74, 2.76, 2.83], "Ta": [2.78, 3.03, 3.15, 3.25]}, "guest_Voronoi_volume_A3": 14.5, "largest_move_of_the_host_A": 0.15, "guest_Bader_charge_e": -0.02, "segregation_energy_eV": -0.49}}, {"form": "in place of Cu, 1.0 Å from the plane (the roomiest site)", "such_places_per_nm2": 1.29, "r²SCAN": {"site_without_the_guest": {"neighbours": "9 Cu at a mean 2.60 Å and 4 Ta at a mean 2.98 Å", "Voronoi_volume_A3": 13.2}, "guest_to_neighbours_A": {"Cu": [2.58, 2.58, 2.6, 2.63, 2.66, 2.7, 2.73, 2.73, 2.82], "Ta": [2.79, 3.03, 3.14, 3.24]}, "guest_Voronoi_volume_A3": 14.4, "largest_move_of_the_host_A": 0.18, "guest_Bader_charge_e": -0.03, "segregation_energy_eV": -0.49}}, {"form": "in place of Cu, 1.0 Å from the plane", "such_places_per_nm2": 1.29, "r²SCAN": {"site_without_the_guest": {"neighbours": "9 Cu at a mean 2.58 Å and 3 Ta at a mean 2.84 Å", "Voronoi_volume_A3": 12.9}, "guest_to_neighbours_A": {"Cu": [2.58, 2.59, 2.6, 2.6, 2.6, 2.66, 2.74, 2.79, 2.84], "Ta": [2.81, 3.0, 3.05, 3.44]}, "guest_Voronoi_volume_A3": 14.3, "largest_move_of_the_host_A": 0.23, "guest_Bader_charge_e": -0.02, "segregation_energy_eV": -0.45}}, {"form": "in place of Cu, 1.0 Å from the plane", "such_places_per_nm2": 1.29, "r²SCAN": {"site_without_the_guest": {"neighbours": "9 Cu at a mean 2.58 Å and 3 Ta at a mean 2.84 Å", "Voronoi_volume_A3": 13.0}, "guest_to_neighbours_A": {"Cu": [2.57, 2.59, 2.6, 2.61, 2.62, 2.69, 2.7, 2.78, 2.84], "Ta": [2.81, 3.0, 3.04, 3.41]}, "guest_Voronoi_volume_A3": 14.4, "largest_move_of_the_host_A": 0.25, "guest_Bader_charge_e": -0.03, "segregation_energy_eV": -0.45}}, {"form": "in place of Cu, 1.1 Å from the plane", "such_places_per_nm2": 1.29, "r²SCAN": {"site_without_the_guest": {"neighbours": "9 Cu at a mean 2.57 Å and 3 Ta at a mean 2.89 Å", "Voronoi_volume_A3": 13.1}, "guest_to_neighbours_A": {"Cu": [2.58, 2.59, 2.59, 2.63, 2.65, 2.66, 2.7, 2.77, 2.79], "Ta": [2.78, 3.06, 3.09, 3.37]}, "guest_Voronoi_volume_A3": 14.5, "largest_move_of_the_host_A": 0.34, "guest_Bader_charge_e": -0.01, "segregation_energy_eV": -0.38}}, {"form": "in place of Cu, 1.1 Å from the plane", "such_places_per_nm2": 1.29, "r²SCAN": {"site_without_the_guest": {"neighbours": "9 Cu at a mean 2.56 Å and 3 Ta at a mean 2.91 Å", "Voronoi_volume_A3": 13.0}, "guest_to_neighbours_A": {"Cu": [2.56, 2.6, 2.61, 2.64, 2.66, 2.66, 2.7, 2.75, 2.77], "Ta": [2.79, 3.05, 3.09, 3.35]}, "guest_Voronoi_volume_A3": 14.4, "largest_move_of_the_host_A": 0.38, "guest_Bader_charge_e": -0.02, "segregation_energy_eV": -0.38}}, {"form": "in place of Cu, 3.4 Å from the plane (the tightest site)", "such_places_per_nm2": 1.29, "r²SCAN": {"site_without_the_guest": {"neighbours": "12 Cu at a mean 2.52 Å", "Voronoi_volume_A3": 11.2}, "guest_to_neighbours_A": {"Cu": [2.58, 2.58, 2.58, 2.59, 2.59, 2.6, 2.6, 2.61, 2.61, 2.62, 2.63, 2.67]}, "guest_Voronoi_volume_A3": 12.5, "largest_move_of_the_host_A": 0.3, "guest_Bader_charge_e": 0.35, "segregation_energy_eV": 0.14}}], "lowest_form": {"segregation_energy_eV": {"r²SCAN": -0.49, "PBEsol": -0.43, "RPBE": -0.48}, "agreement": "The methods agree on the sign. In r²SCAN, PBEsol and RPBE the interface binds the guest. They span 0.06 eV, or 12% of the largest."}, "cohesion": {"method": "The cell is parted between its two materials by 13 Å of vacuum, with a dipole correction, and relaxed. The change in the work of separation is the guest's energy on the faces less that in its lowest form at the interface (Rice and Wang's measure), so a positive one strengthens it and a negative one embrittles it. This is ideal brittle parting, with no plasticity, and it matters only as far as the guest gathers there. r²SCAN relaxed 2 of the potential's forms on the faces. The two materials stay joined at the cell's second interface.", "lab_check": "This sort missed its lab check, of the sign of a guest's effect on adhesion. With the guest in the lowest form that counted on either face, r²SCAN (in some cases r²SCAN+rVV10) had the right sign in 12 of 13 cases where it lowers a measured adhesion, and in 6 of 11 where it raises one (3 of 11 before we found values on oxides' faces unsound, and stopped counting them). With the guest kept on the wire's face those were 9 of 13 and 9 of 11. Most of the measurements are loose, and a bare face can be far more reactive than a real one.", "doubts": ["Some of these results are doubtful; see the notes after them."], "with_the_guest_on_the_face_of_the_wire": {"form": "in place of Cu, 0.6 Å beyond the outermost plane of the face of Cu", "r²SCAN": {"site_without_the_guest": {"neighbours": "9 Cu at a mean 2.52 Å"}, "guest_off_that_site_A": 0.63, "guest_to_neighbours_A": {"Cu": [2.64, 2.64, 2.64, 2.64, 2.64, 2.65, 3.01, 3.01, 3.02]}, "largest_move_of_the_host_A": 0.09, "guest_Bader_charge_e": 0.22, "change_in_work_function_eV": -0.09, "segregation_energy_eV": -1.48}, "change_in_work_of_separation_eV_per_guest": {"r²SCAN": -1.0, "PBEsol": -0.98, "RPBE": -0.68}, "at_this_coverage": {"r²SCAN": {"J_m2": -0.21, "percent_of_the_clean_work": -5.9}}, "agreement": "The methods agree on the sign. In r²SCAN, PBEsol and RPBE it lowers the work of separation of the interface. They span 0.32 eV, or 32% of the largest."}, "with_the_guest_on_the_face_of_the_other_material": {"form": "added, 2.2 Å beyond the outermost plane of the face of Ta", "r²SCAN": {"guest_to_neighbours_A": {"Ta": [2.83, 2.83, 3.13, 3.14]}, "largest_move_of_the_host_A": 0.07, "guest_Bader_charge_e": -0.36, "change_in_work_function_eV": 0.02, "segregation_energy_eV": -1.27}, "change_in_work_of_separation_eV_per_guest": {"r²SCAN": -0.79, "PBEsol": -0.64}, "at_this_coverage": {"r²SCAN": {"J_m2": -0.16, "percent_of_the_clean_work": -4.7}}}, "notes_on_the_results": {"doubts": ["The clean Cu parts more easily within itself, so this isn't where the joint would break, and its own atoms may also gain by staying on the other face."]}}, "structure": {"about": "The lowest form at the interface, relaxed in r²SCAN, in Å, from the guest outwards. The interface is normal to z.", "cell": [[7.585, 4.379, 0.0], [-2.528, 8.758, 0.0], [0.913, 1.747, 23.986]], "atoms": "Sn 0.00 0.00 0.00; Cu 1.27 2.24 0.07; Cu 1.17 0.63 -2.22; Cu 2.58 -0.22 -0.17; Cu -1.26 -2.29 -0.01; Cu -1.69 2.04 0.04; Cu -1.47 0.59 -2.17; Cu 1.24 -2.42 -0.35; Cu -0.14 -1.58 -2.26; Ta -1.42 -0.35 2.37; Cu -2.82 -0.21 0.05; Ta 1.94 0.57 2.27; Ta 0.89 -2.10 2.17; Ta -0.32 2.30 2.27; Cu -0.18 2.75 -2.12; Cu 2.42 -1.58 -2.33; Cu -2.69 -1.59 -2.14; Cu -0.29 4.14 -0.05; Cu 3.70 1.98 -0.05; Cu 2.39 2.82 -2.12; Cu 3.62 -2.36 -0.15; Cu 3.67 0.63 -2.24; Ta -2.41 -2.98 2.24; Cu -0.19 1.32 -4.23; Cu -0.15 -4.45 -0.37; Cu -2.70 2.78 -2.26; Ta -3.63 1.39 2.24; Cu 1.10 -0.85 -4.30; Cu -3.96 0.62 -2.15; Cu -1.45 -0.86 -4.25; Ta 0.29 0.10 4.56; Cu -1.43 -3.73 -2.29; Cu -4.05 2.18 -0.18; Cu 1.14 -3.80 -2.35; Ta 2.95 3.17 2.26; Ta 4.21 -1.21 2.19; Cu 2.34 4.38 -0.04; Cu 2.35 1.35 -4.25; Cu -2.57 -4.43 -0.13; Ta -0.10 -4.75 2.15; Ta -0.72 -2.54 4.50; Cu -2.71 1.32 -4.27; Cu -0.16 -3.04 -4.33; Ta -1.98 1.86 4.55; Ta 2.56 -1.65 4.48; Ta 0.70 4.93 2.22; Ta 1.29 2.73 4.55; Cu 1.08 4.96 -2.18; Ta -3.01 -0.78 4.59; Cu 1.08 3.51 -4.22; Cu 3.64 -0.83 -4.33; Cu -1.42 3.50 -4.32; Cu 2.39 -3.04 -4.34; Cu -3.97 -0.85 -4.22; Ta 3.58 0.98 4.54; Cu -2.70 -3.03 -4.29; Cu -0.21 -0.13 -6.31; Ta -0.97 4.48 4.49; Cu 1.05 2.06 -6.30; Cu 2.34 -0.12 -6.34; Cu -1.46 2.05 -6.34; Cu 1.10 -2.31 -6.37; Cu -2.73 -0.13 -6.31; Cu -2.70 -5.93 -2.25; Cu -1.45 -2.32 -6.34; Cu -1.43 -5.22 -4.31; Ta -1.35 -0.33 6.88; Ta -1.73 -5.17 4.48; Ta 1.94 0.53 6.85; Ta 0.93 -2.09 6.80; Ta -0.34 2.30 6.88; Ta 2.31 5.35 4.53; Cu 2.36 5.72 -4.25; Cu -0.17 4.25 -6.37; Cu 3.63 -2.30 -6.38; Cu -3.98 2.07 -6.34; Ta -2.35 -2.96 6.82; Cu -0.17 -4.50 -6.38; Cu -4.00 -2.32 -6.30; Ta -3.62 1.41 6.86; Cu 2.33 4.26 -6.29; Ta 4.22 -1.22 6.80; Ta 2.95 3.16 6.88; Cu -2.69 -4.50 -6.37; Ta -0.09 -4.72 6.80; Cu 1.04 0.59 -8.34; Ta 0.68 4.92 6.83; Cu -1.49 0.60 -8.37; Cu -0.20 -1.60 -8.38; Cu -0.21 2.80 -8.41; Cu 2.34 -1.59 -8.42; Cu -2.75 -1.60 -8.35; Cu 2.30 2.80 -8.33; Cu 3.59 0.59 -8.38; Ta 0.32 0.09 9.13; Cu -2.73 2.81 -8.43; Cu -4.01 0.63 -8.36; Cu 1.08 -3.77 -8.45; Cu -1.45 -3.77 -8.44; Ta -0.69 -2.53 9.08; Ta -1.98 1.89 9.18; Ta 2.58 -1.65 9.09; Ta 1.31 2.72 9.16; Ta -2.95 -0.79 9.19; Ta 3.61 0.95 9.13; Cu 1.08 5.00 -8.44; Ta -0.97 4.52 9.11; Cu -0.21 1.31 -10.42; Cu 1.03 -0.87 -10.42; Cu -1.48 -0.91 -10.38; Ta -1.74 -5.15 9.08; Cu 2.27 1.33 -10.33; Cu -2.71 -5.94 -8.47; Ta 2.30 5.35 9.12; Cu -2.75 1.36 -10.42; Cu -0.22 -3.05 -10.53; Cu 1.07 3.55 -10.47; Cu -4.04 -0.83 -10.33; Cu 3.55 -0.87 -10.51; Cu -1.48 3.52 -10.51; Cu 2.30 -3.06 -10.53; Cu -2.76 -3.08 -10.43; Cu -0.76 -0.68 11.39; Cu 1.91 -0.47 11.40; Cu 0.59 1.55 11.49; Cu 0.78 -2.67 11.31; Cu -2.04 -2.85 11.30; Cu -5.26 1.38 -10.55; Cu -1.48 -5.20 -10.59; Cu -1.83 1.55 11.68; Cu 3.08 1.72 11.53; Cu -0.50 3.69 11.50; Cu -3.20 -0.53 11.70; Cu 4.38 -0.66 11.32; Cu -4.23 1.71 11.38; Cu 1.98 3.86 11.48; Cu -2.93 3.89 11.30; Cu 0.71 5.90 11.38"}, "run_times": ["relaxations with the learned potential PET-MAD, which propose the guest's sites, 3 runs (108 to 138 atoms): 64 to 485 s each on 16 vCPUs (AMD EPYC, Intel Xeon).", "r²SCAN relaxation, 14 runs (108 to 138 atoms): 87 to 583 s each on 8 vCPUs (AMD EPYC, Intel Xeon).", "r²SCAN single point, with a search for lower electronic states, in the DFT code, 8 runs (108 to 138 atoms): 354 to 1,825 s each on 16 vCPUs (AMD EPYC, Intel Xeon).", "r²SCAN single point, with a search for lower electronic states, in the DFT code, 4 runs (108 to 139 atoms): 37 to 109 s each on one H200.", "PBEsol stresses of the perfect crystal, for its lattice, in the DFT code (1 atoms): 4 s on 16 vCPUs (AMD EPYC).", "PBEsol single point, with a search for lower electronic states, in the DFT code, 2 runs (108 atoms): 315 to 319 s each on 8 vCPUs (AMD EPYC).", "RPBE stresses of the perfect crystal, for its lattice, in the DFT code (1 atoms): 5 s on 16 vCPUs (AMD EPYC).", "RPBE single point, with a search for lower electronic states, in the DFT code, 2 runs (108 atoms): 418 to 466 s each on 8 vCPUs (AMD EPYC).", "PBEsol single point, with a search for lower electronic states, in the DFT code, 3 runs (138 to 139 atoms): 30 to 35 s each on one H200.", "PBEsol single point, with a search for lower electronic states, in the DFT code, 2 runs (138 atoms): 29 to 37 s each on one H100.", "RPBE single point, with a search for lower electronic states, in the DFT code, 4 runs (138 to 139 atoms): 31 to 44 s each on one H200.", "RPBE single point, with a search for lower electronic states, in the DFT code (138 atoms): 28 s on one H100.", "r²SCAN relaxation, 3 runs (138 to 139 atoms): 16 to 17 s each on one H200.", "r²SCAN relaxation (138 atoms): 479 s on 16 vCPUs (AMD EPYC).", "r²SCAN single point, with a search for lower electronic states, in the DFT code (138 atoms): 87 s on one H100."]}